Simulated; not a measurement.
{"formula": "NiSeS", "space_group": "P3m1", "property": "relaxed structure and formation energy", "method": {"name": "r²SCAN+rVV10", "program": "dft", "known_error": "On layered crystals in our tests, it missed measured formation enthalpies by 0.08 eV per atom and volumes by 1.9% on average. Its competing phases and elements may have used any of our builds. Put on one zero, their energies agreed within 0.13 meV per atom in nine of ten, but about one magnetic run in fifty ended in another state."}, "notes": ["A learned potential took the relaxation's first steps, and DFT finished it. No distortion of lower symmetry was looked for, except any that an order of spins or orbitals brings, so the crystal may be unstable against one.", "The hull is built from a list of measured and predicted phases of these elements, in the same method. Most of those were relaxed by a learned potential and then loosely by DFT, which in a few left the potential's cell as it was.", "In our tests the cohesive energies of 22 transition metals missed by 0.4 eV per atom on average, and a compound carries its elements' errors in proportion.", "The states at the Fermi level are averaged over about 0.1 eV.", "This is the lowest state found from five collinear starts."], "structure": {"cell": {"a": 3.447, "c": 4.86}, "sites": [["Ni", "1a", 0, 0, 0], ["Se", "1b", "1/3", "2/3", 0.2616], ["S", "1c", "2/3", "1/3", 0.7719]], "relaxed_in": "r²SCAN+rVV10", "before_relaxation": {"source": "a calculated one from the Alexandria database", "space_group": "P3m1", "cell": {"a": 3.497, "c": 4.832}, "sites": [["Ni", "1a", 0, 0, 0], ["Se", "1b", "1/3", "2/3", 0.263], ["S", "1c", "2/3", "1/3", 0.7739]]}}, "values": {"formation_energy_eV_per_atom": -0.339, "energy_above_hull_meV_per_atom": 63, "cohesive_energy_eV_per_atom": 3.9, "band_gap_eV": 0.0, "states_at_fermi_level_per_eV_per_atom": 0.42, "unenhanced_sommerfeld_coefficient_mJ_per_K2_per_mol_of_atoms": 0.99, "density_g_per_cm3": 5.63, "volume_Å3_per_atom": 16.67, "magnetic_order": "none", "dimensions_of_bonding": 2, "is_polar": true, "nearest_neighbours_Å": {"Ni–S": 2.28, "Ni–Se": 2.36}, "neighbours": {"Ni": "3 S at 2.28 Å and 3 Se at 2.36 Å [NiS₃Se₃ octahedron, angles 84 to 98°]", "Se": "3 Ni at 2.36 Å", "S": "3 Ni at 2.28 Å"}, "shortest_distances_of_other_pairs_Å": {"Ni–Ni": 3.45}, "lowest_mixture_of_other_formulas": [{"formula": "NiS2", "space_group": "Pa-3", "share_of_atoms": 0.5, "formation_energy_eV_per_atom": -0.46, "structure_is_from": "the Materials Project"}, {"formula": "NiSe2", "space_group": "Pa-3", "share_of_atoms": 0.5, "formation_energy_eV_per_atom": -0.346, "structure_is_from": "the Materials Project"}], "energy_above_that_mixture_meV_per_atom": 63}, "notes_on_the_results": {"notes": ["Through its 3 Se and 3 S, Ni shares edges with 6 Ni.", "The strongest bonds, judged by their lengths, form layers, and the shortest contact between those is Se–S at 3.18 Å.", "The formation energy is relative to ferromagnetic fcc Ni, trigonal Se and orthorhombic S₈.", "Another structure of this formula, one from the Materials Project in space group P2_13, lies 46 meV per atom below the crystal. That structure has a formation energy of −0.386 eV per atom and 16.6 Å³ per atom, and is listed with 12 atoms in its primitive cell. On its own mesh of k-points, that structure's gap is 0.5 eV in r²SCAN+rVV10 (a full calculation may find another magnetic order, and a gap that differs by about 1 eV)."]}, "run_times": {"relaxation_and_ground_state": ["The learned potential PET-OMat, first guess at the structure, which DFT may not use (3 atoms): 7 s on 4 vCPUs (AMD EPYC).", "r²SCAN+rVV10 single point, 8 runs: from 6 s (3 atoms, 700 k-points, light settings) to 11 s (6 atoms, 400 k-points, spin-polarised, light settings) on 4 vCPUs (Intel Xeon), summing to 65 s.", "r²SCAN+rVV10 single point, 2 runs (6 atoms, spin-polarised, light settings): 9 s (432 k-points) and 10 s (350 k-points) on 16 vCPUs (AMD EPYC).", "r²SCAN+rVV10 relaxation, 5 runs (3 atoms): from 11 s (972 k-points, spin-polarised, 7 steps) to 33 s (5,082 k-points, spin-polarised, 7 steps) on 16 vCPUs (AMD EPYC), summing to 1.8 min.", "r²SCAN+rVV10 single point with band energies (3 atoms, 972 k-points, bands at 439 k-points): 17 s on 4 vCPUs (Intel Xeon).", "Together these used 39 vCPU-minutes."]}}